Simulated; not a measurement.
{"material": "amorphous Be₀.₉Zr₀.₁O₁.₁ on GaN", "family": "amorphous insulators on GaN and silicon carbide", "design": {"channel": "GaN", "host": "Be", "guest": "Zr", "share": 0.1, "nitrogen": 0}, "what": "one cell of amorphous Be₀.₉Zr₀.₁O₁.₁", "formula": "Be60Zr7O74", "method": "Quenched from the melt with the learned potential PET-MAD, which also gave the vibrations, and relaxed with its cell in r²SCAN (our DFT code). The gap with vibrations is from one snapshot, so its difference from the gap at rest is noisy. A gap is at Γ. It passes over one filled level for every 20 anions, and up to as many empty ones that are spread over fewer than ten atoms. The optical permittivity is from r²SCAN in VASP.", "check_against_measurements": {"summary": "Barriers for holes were compared with 18 photoemission values from three groups, mostly of simple oxides on GaN. A change of insulator within one group's values was 0.63 eV off, against 1.03 eV for predicting no change, but among the metal oxides alone it was hardly better than predicting no change. Barriers for electrons failed the same check (1.6 eV off, no better than no change), and oxynitrides, the interface's own dipole and the other properties are unchecked.", "properties": {"barrier for holes": {"bar": "missed, with an error in a change of 0.63 eV, where 0.5 was allowed and predicting no change gives 1.03", "least_change_taken_as_resolved": "0.65 eV"}}, "failed": {"barrier for electrons": "an error in a change of 1.63 eV, against a bar of 0.50 and 1.60 for predicting no change"}}, "known_limit": "Against 12 measured cases on GaN and SiC, ten of this method's conduction edges were within about 0.8 eV, as often high as low. MgO's was about 3 eV too low, and that of an oxide of Al and Ti 1.5 eV too high. So a change in the barrier for electrons between insulators was no better than predicting none.", "caveats": ["By our own rule, a cell is partly crystallised if its cations' strongest Bragg peak is over half a perfect crystal's. Glassy ones have 0.15 to 0.4 of it, and some lie between.", "The hybrid's gaps of these glasses can miss those of real films by about 2 eV either way. Silica's is 9.9 eV against a measured 8.9 (Afanas'ev and Stesmans, 2000), and MgO's barriers on GaN are 2.3 eV for holes and 0.1 for electrons, against a measured 1.2 and 2.8 (Supardan and colleagues, 2019)."], "quench_ps": 15.0, "partly_crystallised": false, "density_g_cm3": 2.77, "optical_permittivity_zz": 2.839, "gap_ev": {"r2scan": 4.966, "hse06": 6.124, "dielectric_dependent_pbe0": 7.889, "dielectric_dependent_pbe0_with_vibrations": 7.329}, "cations": {"Be": {"anions_around": 3.367, "median_bond_angstrom": 1.575}, "Zr": {"anions_around": 6.143, "median_bond_angstrom": 2.109}}, "largest_force_left_ev_angstrom": 0.034, "structure_from_learned_potential": {"lattice_angstrom": [[11.205, 0.0, 0.0], [0.0, 11.205, 0.0], [0.0, 0.0, 11.205]], "sites_fractional": [["Be", 0.6975, 0.951, 0.0505], ["O", 0.0275, 0.0925, 0.4736], ["O", 0.6051, 0.752, 0.3128], ["Be", 0.723, 0.7723, 0.386], ["O", 0.3703, 0.8218, 0.3049], ["Be", 0.55, 0.3183, 0.9373], ["Be", 0.3703, 0.1348, 0.5135], ["O", 0.8192, 0.2266, 0.5281], ["O", 0.2731, 0.4468, 0.7363], ["Be", 0.8275, 0.769, 0.0299], ["O", 0.345, 0.2116, 0.1845], ["O", 0.7289, 0.0589, 0.1265], ["O", 0.4951, 0.3221, 0.8063], ["Be", 0.9483, 0.2111, 0.5805], ["O", 0.3184, 0.1424, 0.7834], ["O", 0.8503, 0.7737, 0.3396], ["Be", 0.533, 0.6763, 0.7542], ["Be", 0.0862, 0.3689, 0.9466], ["Be", 0.0102, 0.2598, 0.7691], ["Be", 0.3488, 0.4821, 0.6295], ["O", 0.6152, 0.1961, 0.9781], ["O", 0.215, 0.4523, 0.954], ["Be", 0.753, 0.0934, 0.2563], ["Be", 0.7909, 0.1192, 0.4425], ["O", 0.8262, 0.9904, 0.5032], ["O", 0.2513, 0.6152, 0.3448], ["O", 0.5219, 0.9616, 0.4152], ["O", 0.8788, 0.1296, 0.3039], ["Be", 0.2576, 0.1084, 0.6649], ["Be", 0.2913, 0.9347, 0.3243], ["O", 0.283, 0.4457, 0.177], ["Zr", 0.9814, 0.9618, 0.6087], ["Be", 0.3926, 0.8234, 0.8419], ["Be", 0.944, 0.7299, 0.4298], ["Be", 0.5786, 0.4842, 0.0983], ["Be", 0.9694, 0.6186, 0.105], ["O", 0.9275, 0.7501, 0.1194], ["O", 0.068, 0.3558, 0.085], ["O", 0.0292, 0.8037, 0.513], ["Be", 0.8379, 0.1695, 0.7773], ["O", 0.0514, 0.8539, 0.789], ["O", 0.4557, 0.8053, 0.9877], ["Be", 0.1844, 0.8834, 0.7348], ["O", 0.3788, 0.0607, 0.9939], ["O", 0.1224, 0.9048, 0.0413], ["Be", 0.5938, 0.911, 0.7804], ["Be", 0.3984, 0.1781, 0.0623], ["Be", 0.7487, 0.8957, 0.586], ["O", 0.4605, 0.9377, 0.7985], ["O", 0.7132, 0.1217, 0.7775], ["O", 0.0853, 0.5571, 0.64], ["O", 0.1029, 0.4071, 0.4507], ["O", 0.6737, 0.403, 0.6307], ["Be", 0.2828, 0.4834, 0.3074], ["Zr", 0.308, 0.3119, 0.8497], ["Be", 0.3668, 0.7247, 0.63], ["Be", 0.6439, 0.0969, 0.8908], ["O", 0.2456, 0.8046, 0.6207], ["O", 0.4102, 0.3061, 0.0056], ["O", 0.0816, 0.1261, 0.1506], ["Be", 0.9684, 0.0354, 0.3535], ["O", 0.5616, 0.4337, 0.4207], ["Zr", 0.1601, 0.6625, 0.5082], ["Zr", 0.8176, 0.4266, 0.9378], ["Be", 0.2109, 0.1406, 0.2101], ["Be", 0.1245, 0.837, 0.9131], ["Be", 0.6913, 0.518, 0.6981], ["Be", 0.5334, 0.3103, 0.6768], ["O", 0.0054, 0.6086, 0.4117], ["O", 0.4482, 0.392, 0.5921], ["O", 0.9471, 0.1242, 0.7041], ["Be", 0.5009, 0.8377, 0.3579], ["Zr", 0.141, 0.5552, 0.819], ["Be", 0.4975, 0.9331, 0.5565], ["Be", 0.6419, 0.0926, 0.6653], ["Be", 0.7062, 0.2803, 0.5762], ["O", 0.4759, 0.7887, 0.5586], ["Be", 0.0768, 0.9853, 0.1527], ["Be", 0.2637, 0.9385, 0.5617], ["O", 0.5918, 0.2023, 0.603], ["O", 0.8458, 0.8724, 0.6929], ["O", 0.1958, 0.1992, 0.3407], ["Be", 0.1814, 0.6653, 0.0598], ["O", 0.4027, 0.7027, 0.7705], ["O", 0.2272, 0.9765, 0.4327], ["O", 0.1673, 0.0012, 0.6581], ["O", 0.9174, 0.4181, 0.2863], ["O", 0.6911, 0.5304, 0.2402], ["O", 0.1539, 0.6979, 0.9285], ["Be", 0.5685, 0.4687, 0.5547], ["O", 0.6236, 0.9564, 0.6441], ["O", 0.3239, 0.3735, 0.3883], ["Be", 0.3074, 0.7073, 0.2632], ["O", 0.6996, 0.813, 0.0632], ["Be", 0.2034, 0.3066, 0.4421], ["Be", 0.548, 0.0938, 0.3927], ["O", 0.5883, 0.6012, 0.6426], ["Be", 0.0059, 0.4772, 0.3756], ["Be", 0.4328, 0.6961, 0.0695], ["O", 0.5308, 0.6187, 0.1147], ["O", 0.7109, 0.7726, 0.522], ["Be", 0.5921, 0.4431, 0.2919], ["O", 0.2618, 0.8887, 0.8644], ["O", 0.0984, 0.5831, 0.1245], ["O", 0.443, 0.1924, 0.4104], ["O", 0.6259, 0.7569, 0.8236], ["Be", 0.5933, 0.7206, 0.5608], ["Be", 0.1663, 0.1049, 0.4476], ["O", 0.8551, 0.7514, 0.896], ["Be", 0.4495, 0.3527, 0.4517], ["O", 0.2996, 0.7137, 0.1195], ["O", 0.8762, 0.2834, 0.8426], ["O", 0.3829, 0.0202, 0.5873], ["O", 0.8171, 0.278, 0.0872], ["Be", 0.064, 0.4273, 0.5843], ["O", 0.0011, 0.935, 0.2589], ["O", 0.8634, 0.5289, 0.0837], ["O", 0.1218, 0.2707, 0.854], ["Be", 0.9163, 0.8236, 0.7979], ["Be", 0.6185, 0.654, 0.2171], ["Zr", 0.3021, 0.9103, 0.0573], ["O", 0.7602, 0.5544, 0.8069], ["O", 0.2462, 0.1951, 0.5479], ["Be", 0.5992, 0.8212, 0.9578], ["O", 0.9993, 0.4765, 0.8845], ["O", 0.5167, 0.3955, 0.1892], ["Be", 0.3878, 0.3588, 0.1426], ["O", 0.2568, 0.9993, 0.2065], ["Zr", 0.962, 0.2627, 0.1888], ["Be", 0.821, 0.4921, 0.212], ["Be", 0.7161, 0.1862, 0.0673], ["Be", 0.168, 0.4598, 0.1002], ["Be", 0.3738, 0.0333, 0.8491], ["Be", 0.9257, 0.8221, 0.2362], ["O", 0.3226, 0.601, 0.5717], ["O", 0.6366, 0.4296, 0.9822], ["O", 0.6426, 0.9621, 0.9217], ["O", 0.0143, 0.3187, 0.6414], ["Be", 0.339, 0.2402, 0.3211], ["O", 0.6734, 0.126, 0.3584], ["Be", 0.7502, 0.689, 0.836]]}, "structure_after_r2scan": {"lattice_angstrom": [[11.142, 0.234, 0.044], [0.234, 11.147, -0.378], [0.044, -0.378, 11.426]], "sites_fractional": [["Be", 0.6939, 0.9626, 0.0446], ["O", 0.0227, 0.0979, 0.4701], ["O", 0.6114, 0.7465, 0.3241], ["Be", 0.7302, 0.7736, 0.3876], ["O", 0.3734, 0.8089, 0.3189], ["Be", 0.5468, 0.3201, 0.938], ["Be", 0.3669, 0.1264, 0.5123], ["O", 0.8164, 0.2234, 0.5198], ["O", 0.2747, 0.4534, 0.7415], ["Be", 0.8305, 0.7791, 0.022], ["O", 0.3508, 0.2089, 0.1865], ["O", 0.7296, 0.0716, 0.1221], ["O", 0.4937, 0.3214, 0.8082], ["Be", 0.947, 0.2133, 0.5686], ["O", 0.3147, 0.1432, 0.7866], ["O", 0.8567, 0.7825, 0.3359], ["Be", 0.5401, 0.6779, 0.7465], ["Be", 0.0811, 0.3775, 0.9431], ["Be", 0.0044, 0.2719, 0.7575], ["Be", 0.3475, 0.4809, 0.6346], ["O", 0.618, 0.2026, 0.9766], ["O", 0.2106, 0.4563, 0.9562], ["Be", 0.7604, 0.1007, 0.2522], ["Be", 0.7758, 0.1053, 0.4561], ["O", 0.8148, 0.9896, 0.5165], ["O", 0.2468, 0.6148, 0.3466], ["O", 0.5257, 0.9558, 0.4279], ["O", 0.887, 0.1415, 0.286], ["Be", 0.2598, 0.1051, 0.6658], ["Be", 0.2978, 0.9281, 0.3238], ["O", 0.2747, 0.4398, 0.182], ["Zr", 0.9775, 0.9663, 0.6056], ["Be", 0.3802, 0.8271, 0.812], ["Be", 0.9453, 0.7363, 0.4266], ["Be", 0.5688, 0.481, 0.1051], ["Be", 0.9653, 0.6233, 0.1059], ["O", 0.926, 0.7592, 0.1127], ["O", 0.0674, 0.3556, 0.076], ["O", 0.0335, 0.8102, 0.5063], ["Be", 0.8382, 0.1768, 0.7755], ["O", 0.0539, 0.8489, 0.7861], ["O", 0.4617, 0.8056, 0.0036], ["Be", 0.1797, 0.8848, 0.7299], ["O", 0.3715, 0.0609, 0.9904], ["O", 0.1217, 0.9075, 0.0349], ["Be", 0.5921, 0.9091, 0.7854], ["Be", 0.3933, 0.1786, 0.0596], ["Be", 0.7492, 0.8897, 0.593], ["O", 0.4559, 0.9348, 0.7992], ["O", 0.7191, 0.1196, 0.7773], ["O", 0.0815, 0.5625, 0.6448], ["O", 0.1031, 0.41, 0.4536], ["O", 0.6699, 0.3935, 0.6404], ["Be", 0.2812, 0.4795, 0.311], ["Zr", 0.307, 0.3184, 0.8504], ["Be", 0.3712, 0.7174, 0.6151], ["Be", 0.6502, 0.1007, 0.8887], ["O", 0.2489, 0.8035, 0.6119], ["O", 0.4049, 0.3044, 0.0075], ["O", 0.0936, 0.1238, 0.1506], ["Be", 0.9772, 0.0528, 0.341], ["O", 0.5669, 0.4162, 0.4251], ["Zr", 0.1576, 0.6575, 0.51], ["Zr", 0.811, 0.4339, 0.9457], ["Be", 0.2202, 0.1322, 0.2135], ["Be", 0.1272, 0.8352, 0.9071], ["Be", 0.6954, 0.5133, 0.7006], ["Be", 0.5355, 0.3087, 0.6801], ["O", 0.9979, 0.6079, 0.4202], ["O", 0.4504, 0.3882, 0.5954], ["O", 0.9476, 0.135, 0.6966], ["Be", 0.4996, 0.8247, 0.3786], ["Zr", 0.1294, 0.5547, 0.8212], ["Be", 0.4981, 0.9297, 0.5623], ["Be", 0.6463, 0.0853, 0.6683], ["Be", 0.7036, 0.2721, 0.577], ["O", 0.482, 0.7799, 0.5465], ["Be", 0.0717, 0.9853, 0.1446], ["Be", 0.2599, 0.9355, 0.5572], ["O", 0.5956, 0.1914, 0.6044], ["O", 0.8504, 0.8756, 0.6921], ["O", 0.2012, 0.1935, 0.3444], ["Be", 0.1814, 0.6682, 0.061], ["O", 0.4083, 0.7031, 0.7525], ["O", 0.2301, 0.9773, 0.4315], ["O", 0.1623, 0.0021, 0.6568], ["O", 0.9228, 0.4191, 0.2846], ["O", 0.6898, 0.52, 0.254], ["O", 0.1592, 0.6976, 0.9304], ["Be", 0.5709, 0.4603, 0.5576], ["O", 0.6204, 0.9491, 0.6525], ["O", 0.3263, 0.3705, 0.3897], ["Be", 0.3042, 0.7034, 0.2662], ["O", 0.7009, 0.8253, 0.0542], ["Be", 0.2053, 0.3071, 0.4421], ["Be", 0.5522, 0.082, 0.397], ["O", 0.6004, 0.599, 0.6356], ["Be", 0.0044, 0.4763, 0.3791], ["Be", 0.4363, 0.7023, 0.0831], ["O", 0.5286, 0.6176, 0.1309], ["O", 0.7232, 0.7649, 0.5219], ["Be", 0.5931, 0.4329, 0.2977], ["O", 0.2565, 0.8849, 0.8551], ["O", 0.0969, 0.5906, 0.1235], ["O", 0.4432, 0.1829, 0.4147], ["O", 0.6258, 0.7602, 0.8215], ["Be", 0.6049, 0.7124, 0.5534], ["Be", 0.166, 0.1069, 0.45], ["O", 0.8589, 0.7557, 0.8878], ["Be", 0.4511, 0.3442, 0.4554], ["O", 0.2976, 0.7167, 0.1244], ["O", 0.8725, 0.2934, 0.8404], ["O", 0.3777, 0.0178, 0.5916], ["O", 0.8172, 0.287, 0.0829], ["Be", 0.057, 0.4333, 0.5844], ["O", 0.0056, 0.9402, 0.2532], ["O", 0.8573, 0.5367, 0.0952], ["O", 0.1176, 0.2879, 0.8367], ["Be", 0.9191, 0.8247, 0.7924], ["Be", 0.6163, 0.6423, 0.2328], ["Zr", 0.3039, 0.9101, 0.0481], ["O", 0.7538, 0.5538, 0.8135], ["O", 0.2434, 0.1947, 0.5511], ["Be", 0.5958, 0.8251, 0.959], ["O", 0.9894, 0.4878, 0.8955], ["O", 0.5144, 0.3936, 0.1932], ["Be", 0.3858, 0.3549, 0.1474], ["O", 0.2771, 0.9918, 0.2075], ["Zr", 0.9659, 0.2651, 0.1783], ["Be", 0.8215, 0.4919, 0.2173], ["Be", 0.7165, 0.1965, 0.0665], ["Be", 0.1651, 0.4616, 0.1003], ["Be", 0.3724, 0.039, 0.8506], ["Be", 0.9272, 0.8293, 0.2331], ["O", 0.3216, 0.5904, 0.5666], ["O", 0.6277, 0.433, 0.9865], ["O", 0.6385, 0.9694, 0.9181], ["O", 0.0015, 0.3289, 0.634], ["Be", 0.3446, 0.2333, 0.3228], ["O", 0.6784, 0.1076, 0.3576], ["Be", 0.7516, 0.6915, 0.8351]]}, "run_times": ["r²SCAN and HSE06 on the channel's crystal in our DFT code (4 atoms): 11 s on 16 vCPUs (Intel Xeon).", "melt, quench and vibrations of the glass with PET-MAD, 6 runs (141 atoms): 2,813 to 4,764 s each on 4 vCPUs (AMD EPYC).", "r²SCAN relaxation of the glass in our DFT code, 6 runs (141 atoms): 96 to 371 s each on 16 vCPUs (AMD EPYC, Intel Xeon).", "levels of the glass in our DFT code, once with HSE06 and twice with dielectric-dependent PBE0, 6 runs (141 atoms): 132 to 295 s each on 16 vCPUs (AMD EPYC, Intel Xeon).", "melt and quench of the insulator on the channel with PET-MAD, 10 runs (324 atoms): 792 to 4,879 s each on 16 vCPUs (AMD EPYC, Intel Xeon).", "r²SCAN relaxation of the stack in our DFT code, 10 runs (414 atoms): 320 to 986 s each on 16 vCPUs (AMD EPYC, Intel Xeon)."]}